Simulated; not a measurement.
{"formula": "MgHgS2", "space_group": "Cm", "property": "surface energy and band edges", "of": {"face": "(2 0 -1)", "terminations": ["Hg, with S at 0.69 Å beneath it as cut", "Hg, with S at 1.50 Å beneath it as cut"]}, "method": {"name": "r²SCAN on a slab", "program": "dft"}, "notes": ["The cut breaks 9.6 Hg–S (2.55 to 2.57 Å) bonds per nm², for the two new faces together.", "The slab's two sides differ, so its energy and stress are their means, and any pair of numbers is in the order of the terminations.", "The slab is bare and stoichiometric. A learned potential (PET-OMat) chose its cut.", "The values leave out spin–orbit coupling.", "The remaining notes are on the crystal's structure and ground state.", "The gap in r²SCAN is typically 20 to 30% too narrow, by our tests."], "caution": "Some of these results are doubtful; see the notes after them.", "values": {"mean_surface_energy_J_per_m2": null, "ionisation_energy_eV": null, "electron_affinity_eV": null}, "structure": {"cell": {"a": 15.081, "b": 4.116, "c": 7.058, "beta": 117.5}, "sites": [["Mg", "2a", 0, 0, 0], ["Mg", "2a", 0.255, 0, 0.5928], ["Hg", "2a", 0.5037, 0, 0.4975], ["Hg", "2a", 0.748, 0, 0.0805], ["S", "2a", 0.0712, 0, 0.3911], ["S", "2a", 0.313, 0, 0.3206], ["S", "2a", 0.5568, 0, 0.9], ["S", "2a", 0.8156, 0, 0.8062]], "relaxed_in": "r²SCAN", "starting_structure": "a calculated one from the Alexandria database", "slab": {"atoms": 64, "thickness_A": 24.9, "surface_cell": {"a": 7.86, "b": 8.23, "gamma": 105.2}}}, "ground_state": {"method": "r²SCAN", "program": "dft", "energy_above_hull_meV_per_atom": 36, "magnetic_order": "none"}, "notes_on_the_results": {"notes": ["As cut, the slab has an electric field inside, from a polar cut or from charge that passes between its sides, and it wasn't relaxed. Another termination of this face needn't have one. Such a field tilts a slab's levels, and makes its energy depend on its thickness. So its figures are unreliable, and none is given as a value."], "on_the_method": {"known_error": "None applies, since it gives no value."}}, "run_times": {"this_property": ["The learned potential PET-OMat, first guess at the structure, which DFT may not use (8 atoms): 10 s on 4 vCPUs (AMD EPYC).", "The learned potential PET-OMat, screening and relaxations of candidate slabs, 5 runs (at most 128 atoms): from 34 s (1 face) to 5.4 min (14 faces) on 16 vCPUs, summing to 9.2 min.", "r²SCAN relaxation in a fixed cell, 6 runs (cell with vacuum): from 26 s (40 atoms, 4 k-points, 6 steps) to 40 s (40 atoms, 6 k-points, 7 steps) on 16 vCPUs, summing to 3.2 min.", "r²SCAN single point, 16 runs: from 13 s (40 atoms, 6 k-points, cell with vacuum) to 2.7 min (48 atoms, 56 k-points, cell with vacuum) on 16 vCPUs, summing to 16 min.", "r²SCAN single point, 8 runs: from 9 s (8 atoms, 72 k-points) to 47 s (24 atoms, 10 k-points, cell with vacuum) on 4 vCPUs (Intel Xeon), summing to 4.1 min.", "r²SCAN single point with band energies, 3 runs (cell with vacuum): from 67 s (64 atoms, 6 k-points, bands at 17 k-points) to 86 s (64 atoms, 9 k-points, bands at 14 k-points) on 16 vCPUs, summing to 3.8 min.", "r²SCAN single point with band energies, 2 runs (8 atoms, bands at 1 k-point): 10 s (45 k-points) and 20 s (80 k-points) on 4 vCPUs (Intel Xeon).", "HSE06 single point, 4 runs: from 21 s (24 atoms, 3 k-points, cell with vacuum) to 54 s (40 atoms, 4 k-points, cell with vacuum) on 16 vCPUs, summing to 2.1 min.", "Together these used 9.3 vCPU-hours.", "These runs were for 6 cuts of its faces together."]}}